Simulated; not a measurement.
{"film": "amorphous MgAl₂O₄", "guest": "Pt", "charge": "0", "method": "Plane-wave PAW DFT in our DFT code, at Γ, in fixed periodic cells with one added atom of the guest. Many starts were proposed by a learned potential, and r²SCAN found every structure here, with a cutoff of 330 eV, coarse grids and a held total spin. Energies are single points at those structures, with a free spin and the program's search for lower electronic states, in r²SCAN, r²SCAN+rVV10 and PBEsol at 570 eV, and in HSE06 and DD-PBE0 at 510 eV. (The cutoffs are smooth, and the program's warnings quote their upper ends, 10% higher.) Another method may prefer another site, spin or path than r²SCAN's. DD-PBE0 is PBE0 with 1/ε∞ of exact exchange, here 0.36. A full shell with a wide gap was tested for a magnetic state only in r²SCAN. There is no spin–orbit coupling, and no thermal or zero-point term. A cell's highest filled and lowest empty Kohn–Sham levels are given where they lie at the guest, shifted for its images, which can put them outside the gap.", "cells": "The film is modelled by 6 periodic cells, with no surface, which were chosen from 8 for a low energy and a wide gap. First the learned potential PET-MAD-S 1.6 quenched them from the melt at a median rate of about 60 K/ps, with springs to keep hot anions from pairing. r²SCAN, in an earlier build of our DFT code, then aged each by keeping whichever of over 100 local disturbances lowered it, and r²SCAN+rVV10 relaxed it to zero stress. This record uses 2 of them.", "check_against_measurements": "This film and charge haven't been checked. In the method's main check, which it missed, singly charged ions' barriers in SiO₂ and As₂Se₃ were about a quarter too low. Six looser comparisons were from 56% too low to 31% too high, and four disputed or doubtful measurements were missed by factors of 2 to 9.", "known_errors": "Cells' barriers scatter by a median 21% of their mean. A missed chain leaves a barrier too high, and a missed site too low. Searched twice as hard from another seed, 11 barriers under 2.8 eV moved by a mean of 7% (37% at worst). Higher ones are usually too high: 11 moved by a mean of 12% (39% at worst), mostly downwards. The RPA, at r²SCAN's structures, differed from 113 full shells' barriers by a mean of 4%, and VASP's r²SCAN from 14 barriers by 1%. In cells four times as large, 9 barriers at charge +1 moved by a mean of 1.4%, and 3 other saddles weren't found again. Real films have rarer and deeper traps, and other defects, than a few small cells do.", "film_alone": {"atoms_in_a_cell": {"Al": 30, "Mg": 15, "O": 60}, "density_g_per_cm3": 3.11, "r²SCAN_permittivity_at_Γ_as_a_median_of_three_cells": {"static": 8.49, "optical": 2.79}, "gap_at_Γ_eV": {"r²SCAN": 4.29, "r²SCAN+rVV10": 4.22, "PBEsol": 3.54, "HSE06": 5.33, "DD-PBE0": 7.17}}, "definitions": "A cell's barrier is the highest top on the lowest chain of hops found that takes the guest from its lowest site to a site at least 10 Å away, and counts from the lowest site. The search, in r²SCAN, pulled the guest from the low sites in many directions, ran elastic bands between some of them, converged the saddles that mattered, and relaxed to both sides of each. The other methods were run only at the first site and r²SCAN's one or two highest tops, so they can miss their own highest. It's that atom's own barrier, with no field and no other defect. The charge is the whole cell's, and the barrier has no correction for its images. The film's strain energy is that of its atoms as they stand, with the guest taken away, over the untouched film. Its lasting change compares the last site with the first, each emptied and relaxed. Two of the film's atoms count as bonded up to 0.33 Å over their covalent radii's sum, unless both are Si, Ge, B or P and they share two or more N, O or C neighbours. A bond is listed as broken or made only if their distance also changes by over 0.5 Å, and a metal's contacts with metals, Si or Ge aren't listed.", "this_charge's_mean_energy_over_the_stablest_at_mid-gap_eV": {"r²SCAN": 0.0, "HSE06": 0.0}, "mean_barrier_eV": {"r²SCAN": 2.6, "r²SCAN+rVV10": 2.62, "PBEsol": 2.62, "HSE06": 2.55, "DD-PBE0": 2.55}, "methods_spread_percent_of_r²SCAN's": 3, "methods_agree_on_the_cells'_order": false, "rates": {"about": "log₁₀ of the rate a second of such a move, from each method's mean barrier, with an assumed prefactor of 10¹³ a second, no field, and the film and the charge unchanged. An error of 0.2 eV is 1.5 powers of ten at 400 °C.", "100 °C": {"r²SCAN": -22.1, "r²SCAN+rVV10": -22.4, "PBEsol": -22.4, "HSE06": -21.4, "DD-PBE0": -21.4, "r²SCAN's_slowest_and_fastest_cells": [-22.5, -21.6]}, "400 °C": {"r²SCAN": -6.5, "r²SCAN+rVV10": -6.6, "PBEsol": -6.6, "HSE06": -6.1, "DD-PBE0": -6.1, "r²SCAN's_slowest_and_fastest_cells": [-6.7, -6.2]}}, "by_cell": {"cell 1": {"search": "5 paths that a learned potential proposed, 276 pulls and 13 bands met 145 sites and 38 converged saddles, in 8,480 force calls, of which the last 4,060 gained little or nothing.", "barrier_eV": {"r²SCAN": 2.63, "r²SCAN+rVV10": 2.67, "PBEsol": 2.74, "HSE06": 2.54, "DD-PBE0": 2.52}, "r²SCAN": {"lowest_site": {"film's_bonds_changed": "none", "neighbours_Å": "O 2.03, O 2.04, Al 2.73", "guest's_Bader_charge_e": -0.36, "cell's_moment_μB": 0, "highest_filled_level": {"over_the_film's_valence_edge_eV": 1.27, "share_on_the_guest": 0.63}, "film's_strain_energy_eV": 1.01, "atoms_within_3.6_Å_of_the_guest_xyz": "O 0.52 1.88 -0.56; O -0.87 -1.55 1.00; Al -0.92 1.85 -1.66; Al -1.18 -0.35 2.37; Al 2.25 -1.20 -0.96; Mg -0.20 2.56 1.19; O 2.41 -1.32 0.90; O -2.47 1.55 -0.61; O -2.05 -1.43 -1.69; Mg 0.91 -2.29 1.74; O -1.26 1.39 2.38; Al 2.28 1.97 -0.72; O 2.82 0.50 -1.41; Al -3.01 -0.07 -1.08; Al -2.13 -2.40 0.04; O -1.51 0.78 -2.94; O 1.51 -3.00 -0.94; O 0.23 -1.02 3.35; O 2.06 0.75 2.79; O 1.74 -1.38 -2.76"}, "highest_top": {"distance_from_the_lowest_site_Å": 7.1, "film's_bonds_changed_since_then": {"broken": {"Al–O": 2, "Mg–O": 6}, "made": {"Al–O": 4, "Mg–O": 3}}, "neighbours_Å": "O 1.95, O 2.35, Al 2.44, Al 2.50, O 2.50, Mg 2.56", "guest's_Bader_charge_e": -0.41, "cell's_moment_μB": 0, "highest_filled_level": {"over_the_film's_valence_edge_eV": 1.81, "share_on_the_guest": 0.66}, "film's_strain_energy_eV": 2.6, "atoms_within_3.6_Å_of_the_guest_xyz": "O -1.73 0.28 0.84; O 2.35 0.01 -0.11; Al 1.71 -1.70 -0.38; Al 1.71 1.75 -0.50; O 0.92 -1.33 -1.91; Mg -2.12 0.23 -1.43; Al -1.57 1.99 1.10; O 1.32 -2.19 1.28; O 0.54 2.14 -1.83; Al -2.46 -1.27 1.33; O 1.63 2.87 0.83; O -3.14 -1.26 -0.44; O -1.21 0.02 -3.24; O -0.86 3.36 0.20; O -1.37 -1.51 2.85; O -0.63 2.34 2.53"}, "hops": [{"top_eV": 1.98, "neighbours_at_the_top_Å": "O 2.02, O 2.30, Al 2.33, O 2.40, Al 2.56, Mg 2.66, Mg 3.36", "next_site_eV": 0.75, "neighbours_there_Å": "O 1.99, O 2.04, Mg 2.52, Mg 2.68, Mg 3.05", "guest_moves_Å": 2.5, "film's_largest_move_Å": 1.3, "lesser_sites_passed": 2}, {"top_eV": 1.63, "neighbours_at_the_top_Å": "O 1.99, O 2.29, O 2.42, Mg 2.47, Mg 2.70, Mg 2.82", "next_site_eV": 0.52, "neighbours_there_Å": "O 1.97, O 2.05, Mg 2.49, Mg 2.95", "guest_moves_Å": 1.2, "film's_largest_move_Å": 1.1}, {"top_eV": 2.62, "neighbours_at_the_top_Å": "O 2.03, O 2.47, Al 2.49, Mg 2.56, O 2.58", "next_site_eV": 0.33, "neighbours_there_Å": "O 2.02, O 2.07, Mg 2.50, O 2.57, Al 3.05", "guest_moves_Å": 2.8, "film's_largest_move_Å": 1.3, "lesser_sites_passed": 1}, {"top_eV": 2.63, "neighbours_at_the_top_Å": "O 1.95, O 2.35, Al 2.44, Al 2.50, O 2.50, Mg 2.56", "next_site_eV": 1.47, "neighbours_there_Å": "O 1.96, O 2.03, Al 2.40, Mg 2.46, Al 2.81", "guest_moves_Å": 3.5, "film's_largest_move_Å": 1.3, "lesser_sites_passed": 5}, {"top_eV": 2.56, "neighbours_at_the_top_Å": "O 2.04, O 2.25, Al 2.30, Mg 2.55, O 2.62, Al 2.94, Mg 3.01", "next_site_eV": 0.32, "neighbours_there_Å": "O 2.04, O 2.07, Al 2.37, O 2.60, Al 2.62, Al 2.72", "guest_moves_Å": 3.7, "film's_largest_move_Å": 1.5, "lesser_sites_passed": 5}, {"top_eV": 2.18, "neighbours_at_the_top_Å": "O 2.11, O 2.21, Al 2.27, Al 2.54, O 2.58, O 2.58", "next_site_eV": 0.46, "neighbours_there_Å": "O 2.04, O 2.10, Al 2.43, Al 2.48, O 2.60, Al 3.13, Mg 3.21", "guest_moves_Å": 3.3, "film's_largest_move_Å": 1.0, "lesser_sites_passed": 1}], "film's_bonds_changed_at_the_end": {"broken": {"Al–O": 1, "Mg–O": 2}, "made": {"Al–O": 2, "Mg–O": 3}}, "lasting_change_in_the_film_eV": 0.31}}, "cell 2": {"search": "17 paths that a learned potential proposed, 252 pulls and 13 bands met 147 sites and 71 converged saddles, in 9,180 force calls, of which the last 4,132 gained little or nothing.", "barrier_eV": {"r²SCAN": 2.57, "r²SCAN+rVV10": 2.56, "PBEsol": 2.5, "HSE06": 2.55, "DD-PBE0": 2.58}, "r²SCAN": {"lowest_site": {"film's_bonds_changed": {"broken": {"Mg–O": 1}, "made": {"Mg–O": 2}}, "neighbours_Å": "O 2.02, O 2.04, Al 2.41, O 2.55, Al 2.58, Al 3.00", "guest's_Bader_charge_e": -0.45, "cell's_moment_μB": 0, "highest_filled_level": {"over_the_film's_valence_edge_eV": 1.03, "share_on_the_guest": 0.5}, "film's_strain_energy_eV": 1.84, "atoms_within_3.6_Å_of_the_guest_xyz": "O -1.44 0.83 1.14; O 1.21 -0.72 -1.48; Al 0.99 -2.18 -0.28; O -0.98 0.76 -2.23; Al -0.59 -1.03 -2.29; Al -0.28 2.12 1.62; O 1.21 1.36 2.14; Mg 2.37 0.93 -1.38; Al 0.94 -0.24 2.83; Mg -2.67 0.71 -1.29; O -0.32 -2.71 -1.43; O -2.38 -1.88 0.61; O -0.72 -1.05 2.89; Al -1.18 -2.37 1.75; O 0.39 -3.08 1.24; Al -1.98 0.39 2.85; O -2.37 -1.32 -2.25; O -0.37 3.50 0.64; Al -0.02 1.92 -3.03"}, "highest_top": {"distance_from_the_lowest_site_Å": 6.5, "film's_bonds_changed_since_then": {"broken": {"Mg–O": 2}, "made": {"Al–O": 1, "Mg–O": 3}}, "neighbours_Å": "O 1.97, Al 2.31, O 2.38, O 2.44, Al 2.59, O 2.61", "guest's_Bader_charge_e": -0.45, "cell's_moment_μB": 0, "highest_filled_level": {"over_the_film's_valence_edge_eV": 1.72, "share_on_the_guest": 0.63}, "film's_strain_energy_eV": 2.73, "atoms_within_3.6_Å_of_the_guest_xyz": "O -0.36 -0.58 -1.85; Al -1.25 -1.06 1.63; O -0.99 0.77 2.03; O 1.56 0.38 1.84; Al -0.46 -2.23 -1.05; Al 0.40 1.80 1.82; O 2.32 0.53 -1.07; O 0.74 2.63 0.31; Al 1.30 0.22 -2.48; O -1.37 -2.53 0.53; Al 2.86 0.13 0.59; O -1.75 1.91 -1.51; Al -1.41 0.70 -2.83; Mg -0.19 3.06 -1.48; O 0.24 1.52 -3.06; O -0.34 -1.63 3.00; Mg -3.06 -1.53 -0.32; O -3.06 -0.79 1.61; Al 1.35 -0.80 3.23"}, "hops": [{"top_eV": 2.07, "neighbours_at_the_top_Å": "O 2.10, Al 2.27, O 2.38, O 2.45, Al 2.53, O 2.55, Mg 2.58, Mg 2.77, Mg 2.99", "next_site_eV": 0.3, "neighbours_there_Å": "O 2.04, O 2.09, Al 2.49, Mg 2.54, Al 2.81, Mg 2.84, Al 2.95", "guest_moves_Å": 3.4, "film's_largest_move_Å": 0.6, "lesser_sites_passed": 1}, {"top_eV": 2.56, "neighbours_at_the_top_Å": "O 2.04, O 2.31, Al 2.31, Mg 2.50, O 2.54, O 2.57, Mg 2.72", "next_site_eV": 0.94, "neighbours_there_Å": "O 2.01, O 2.05, Al 2.29, O 2.48, Mg 2.73", "guest_moves_Å": 3.6, "film's_largest_move_Å": 1.1, "lesser_sites_passed": 3}, {"top_eV": 2.57, "neighbours_at_the_top_Å": "O 1.97, Al 2.31, O 2.38, O 2.44, Al 2.59, O 2.61", "next_site_eV": 1.95, "neighbours_there_Å": "O 1.98, O 2.09, Al 2.36, O 2.40", "guest_moves_Å": 1.6, "film's_largest_move_Å": 1.0}, {"top_eV": 2.55, "neighbours_at_the_top_Å": "O 2.06, O 2.25, Al 2.39, Al 2.52, Al 2.58", "next_site_eV": 0.26, "neighbours_there_Å": "O 2.06, O 2.08", "guest_moves_Å": 2.2, "film's_largest_move_Å": 0.8, "lesser_sites_passed": 2}, {"top_eV": 1.35, "neighbours_at_the_top_Å": "O 2.05, O 2.44, O 2.59, Al 2.74", "next_site_eV": 0.43, "neighbours_there_Å": "O 2.13, O 2.13, Al 2.51, Mg 2.85", "guest_moves_Å": 0.8, "film's_largest_move_Å": 0.9, "lesser_sites_passed": 1}, {"top_eV": 1.0, "top_is": "a site with next to no barrier beside it", "neighbours_at_the_top_Å": "O 2.03, O 2.23, Al 2.37, Mg 2.55", "next_site_eV": 1.0, "neighbours_there_Å": "O 2.03, O 2.23, Al 2.37, Mg 2.55", "guest_moves_Å": 1.7, "film's_largest_move_Å": 1.0}], "film's_bonds_changed_at_the_end": {"broken": {"Mg–O": 5}, "made": {"Al–O": 1, "Mg–O": 2}}, "lasting_change_in_the_film_eV": 0.07}}}, "doubts": ["Some of these results are doubtful; see the notes after them."], "notes_on_the_results": {"doubts": ["In cell 2 a clearly lower chain goes 9.5 Å, so the barrier depends much on the distance that is asked."]}, "run_times": ["further relaxations at one charge, in r²SCAN at the searches' cutoff, in our DFT code, 2 runs (106 atoms): 68 to 75 s each on one H100.", "a stretch of the search for hops, in r²SCAN at the searches' cutoff, in our DFT code, 4 runs (106 atoms): 306 to 569 s each on one H100.", "searches for saddles and their ends with a learned potential, and not DFT, 4 runs (106 atoms): 450 to 606 s each on one shared H100.", "saddles from proposed paths, in r²SCAN at the searches' cutoff, in our DFT code, 2 runs (106 atoms): 82 to 219 s each on one H100.", "bands that could complete a lower chain, in r²SCAN at the searches' cutoff, in our DFT code, 2 runs (106 atoms): 42 to 44 s each on one H100.", "single points in r²SCAN, with the search for lower states, in our DFT code, 8 runs (105 to 106 atoms): 77 to 457 s each on 8 vCPUs (AMD EPYC 9755).", "single points in r²SCAN, then r²SCAN+rVV10, then PBEsol, with the search for lower states, in our DFT code, 6 runs (106 atoms): 170 to 247 s each on 8 vCPUs (AMD EPYC 9755).", "single points in HSE06, then DD-PBE0, with the search for lower states, in our DFT code, 6 runs (106 atoms): 27 to 39 s each on one H100.", "relaxations of the film with the guest taken out, in r²SCAN at the searches' cutoff, in our DFT code, 2 runs (105 atoms): 239 to 256 s each on 4 vCPUs (AMD EPYC 9755)."]}